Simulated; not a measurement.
{"what": "the Ge 2p and Si 2p XPS lines at a defect", "defect": "a vacancy of Ge", "place": "3.4 Å into the Si₀.₇₅Ge₀.₂₅ from interface 1, the (001) interface of Si₀.₇₅Ge₀.₂₅ under Si", "stack": "Si₀.₇₅Ge₀.₂₅ on Si(001)", "series": ["XPS lines: the Ge vacancy in a stack of Si₀.₇₅Ge₀.₂₅ on Si(001), by its depth at interface 1, the (001) interface of Si₀.₇₅Ge₀.₂₅ under Si"], "model": "The clean cell has 240 atoms and is 12.2 × 12.2 Å in the plane. It repeats 17 Å of Si₀.₇₅Ge₀.₂₅ and 16 Å of Si, with no vacuum. The cell is a coherent (001) superlattice of 17 Å of Si₀.₇₅Ge₀.₂₅ and 16 Å of Si, with Si's r²SCAN lattice constant in the plane (a = 5.444 Å). The Si₀.₇₅Ge₀.₂₅ is compressed by 0.9%. The alloy is quasi-random, with nearly its mean composition in each plane, and its band edges are those of a small cell that was chosen to match larger random ones'. It was built from the ideal lattices, and r²SCAN relaxed its atoms and, with the alloy ordered, its period.", "method": "XPS binding energies by ΔSCF in VASP 6.6.1, with plane waves to 420 eV and PAW potentials, in the screened hybrid HSE06, the meta-GGA r²SCAN and the GGA PBEsol, each self-consistent. A binding energy is the total energy with one core electron taken from one atom, less the ground state's, with the atoms held. The valence electrons relax about the hole. The hole is spherical and has no spin, and the other core electrons are frozen, so there are no multiplets, spin–orbit splittings, satellites or widths. The structures were relaxed beforehand in our DFT code's HSE06. The runs have the one k-point (¼, ¼, ¼). The electron leaves the cell, and the hole's periodic images are removed by this study's own solution of Komsa and Pasquarello's model, with the layers' calculated optical permittivities. That leaves a lone hole at its nearest interface, with the thick layer on each side going on for ever, and with any layer of under 8.5 Å between them as it is. No layer has free carriers. The defect has the lowest form that a search found near its site, from starts that were built by rule or proposed by learned potentials. It's named as it was built, and its bonds show what it became. Only a few of the added and near atoms have a hole. Most near ones were picked for a bond to an added atom or for the largest change of their potential in our DFT code, so they aren't typical. Each charge has the spin that a search for lower electronic states found in our DFT code, and keeps it with the hole. Of the charges that stayed at the defect, those given are up to three that HSE06 has lowest as the Fermi level crosses the gap of Si₀.₇₅Ge₀.₂₅, with the one at its top, and the neutral one of a bare O vacancy. None under −4 was tried, and those over +4 only for some impurities and added protons. The defect's own images are removed by that model too, with static permittivities, and its cell is lined up with the clean stack at the far atoms. The PAW files are Ge_d_GW and Si_GW. VASP's warning from BRMIX comes once, as a charged cell's run starts from neutral atoms' densities, and is harmless there. Where mixing didn't settle, a run went on by direct minimisation, and any error from FEXCP is that first try's.", "known_errors": "Against measurements, this study's HSE06 values (r²SCAN's at metals) were off on average by 0.32 eV (28.4%) in 55 shifts of atoms at interfaces or defects (with the right sign in 50 of the 51 of 0.3 eV or more), 0.33 eV (12.1%) in 16 shifts between layers (with the right sign in 16 of the 16 of 0.3 eV or more) and 0.42 eV (42% of a typical shift of 1 eV) in 38 lines counted from another element's or from a metal's Fermi level. Our marks are 25% with nine right signs in ten for each of the first two groups, and 0.5 eV for the third. By those, the first misses. Without GeO₂'s values, whose miss led us to change Ge's PAW file, the first group was 0.29 eV (26.6%) off, and the first misses. 49 more measured values have no calculated one. A measured peak's assignment to a bonding is itself often inferred, and some were measured on another shell, as Ga's and Ge's 3d. Of the shifts in the first two groups, Ge's 5 were 0.70 eV (39%) off, too small; Si's 36 were 0.20 eV (10.8%) off. As a test of the frozen core, HSE06's shifts between gas molecules were set against all-electron ΔSCF in PySCF: Ge 2p was, on average over 4 shifts, 0.04 eV (1%) too large; Si 2p was, on average over 5 shifts, 0.26 eV (12%) too large. In r²SCAN, a cell of twice the area moved six shifts in three clean stacks by up to 0.04 eV (4% of a shift of 1 eV), and a 4 × 4 mesh of k-points by up to 0.01. A shift between two layers includes this model's interface dipole. Its error can only be judged from the band offsets, which have the functional's own error too. In our DFT code's HSE06 its barrier for holes from Si₀.₇₅Ge₀.₂₅ into Si, as a mean over its interfaces, is 0.04 eV (21%) over the median of 4 laboratories' measurements. Over this study's defects the size checks average 0.02, 0.03 and 0.07 eV at charges 0, ±1 and ±2 (about 9, 3 and 6% of the initial-state changes), though far-reaching forms have none. At ±3 and ±4, where few have one, the correction for the defect's images averages 0.4 eV (25%). No higher charge has one, so those are the least sure. ", "notes": ["In HSE06 and r²SCAN the hole on Ge84 in charge −1 moves the unpaired electrons among the defect's atoms, which is counted in its screening, though sudden photoemission need not do that.", "An unpaired electron splits the lines of the atoms that it lies on, and the values are of the mean.", "No value is given where the hole pulls an empty level under the filled ones, and draws electrons into it, which sudden photoemission need not do. That is so in PBEsol for Ge84 in charge −1."], "conventions": "A shift is positive where the binding energy is higher, and counts from a layer's mean line in the clean stack: Ge 2p and Si 2p from that of the Si₀.₇₅Ge₀.₂₅. A mean line is that of the layer's regular inner atoms, with their mean initial state and the mean screening of up to three of them. A shift's initial-state part is that of the core's Kohn–Sham level in the ground state, and its final-state part is the rest, which comes from how the hole is screened. Each binding energy is calculated as a difference from the same line in a gas, and put on an absolute scale by the measured Si 2p at 107.3 eV in SiH₄ (as given in Ozaki, arXiv:1607.05544, 2016). A shift uses no measured value. The valence edge of Si₀.₇₅Ge₀.₂₅ is its bulk's, at the layer's middle in the clean stack, in each functional's own bands, and a crystal's includes spin–orbit coupling. Its distance from this cell's last filled level is our DFT code's, with r²SCAN's for PBEsol. A measurement from the Fermi level is higher by that level's height over the edge. An IAO charge is an atom's charge in our DFT code's intrinsic atomic orbitals, in HSE06, without the hole. Atoms keep their numbers in the clean stack. A depth counts from the plane that divides two layers, which an interface's own atoms can lie on either side of. Interface 1 is the (001) interface of Si₀.₇₅Ge₀.₂₅ under Si. Interface 2 is the (001) interface of Si under Si₀.₇₅Ge₀.₂₅. Added atoms follow the last. A change is an atom's binding energy with the defect, less its own in the clean stack. Places in Å count from the defect's centre, with z across the layers. A size check is what a cell of twice the area, relaxed again, would add to a line's initial-state part, going by the potential at that atom in our DFT code's HSE06. The values don't include it.", "mean_lines_of_the_clean_stack": [{"line": "Si 2p", "layer": "Si₀.₇₅Ge₀.₂₅", "inner_atoms": 60, "of_which_a_hole_counts_in_the_mean": 1, "shift_eV": "the zero", "Si 2p binding energy from the valence edge of Si₀.₇₅Ge₀.₂₅, eV": {"HSE06": 99.37, "r²SCAN": 99.5, "PBEsol": 99.82}, "standard_deviation_of_their_initial_state_shifts_in_PBEsol_eV": 0.05, "slope_of_the_layer's_initial_state_shifts_along_z_in_PBEsol_eV_per_nm": 0.0, "part of the line that is screening by the other layers, in the continuum model, eV": 0.0}, {"line": "Ge 2p", "layer": "Si₀.₇₅Ge₀.₂₅", "inner_atoms": 20, "of_which_a_hole_counts_in_the_mean": 1, "shift_eV": "the zero", "Ge 2p binding energy from the valence edge of Si₀.₇₅Ge₀.₂₅, less that of gaseous GeH₄ from the vacuum, eV": {"HSE06": -7.97, "r²SCAN": -7.83, "PBEsol": -7.58}, "standard_deviation_of_their_initial_state_shifts_in_PBEsol_eV": 0.01, "slope_of_the_layer's_initial_state_shifts_along_z_in_PBEsol_eV_per_nm": 0.0, "part of the line that is screening by the other layers, in the continuum model, eV": 0.0}, {"line": "Si 2p", "layer": "Si", "inner_atoms": 80, "of_which_a_hole_counts_in_the_mean": 1, "shift_eV": {"HSE06": 0.0, "r²SCAN": 0.0, "PBEsol": 0.0}, "Si 2p binding energy from the valence edge of Si₀.₇₅Ge₀.₂₅, eV": {"HSE06": 99.37, "r²SCAN": 99.5, "PBEsol": 99.81}, "standard_deviation_of_their_initial_state_shifts_in_PBEsol_eV": 0.0, "slope_of_the_layer's_initial_state_shifts_along_z_in_PBEsol_eV_per_nm": 0.0, "part of the line that is screening by the other layers, in the continuum model, eV": 0.0}], "the_same_atoms_in_the_clean_stack": [{"atom": "Ge84", "place": "4.9 Å into the Si₀.₇₅Ge₀.₂₅ from interface 1", "bonds_angstrom": {"Si80": 2.384, "Si95": 2.391, "Si74": 2.391, "Ge99": 2.431}, "iao_charge": -0.07, "Ge 2p shift, eV": {"HSE06": -0.01, "r²SCAN": -0.01, "PBEsol": -0.01}, "parts_of_PBEsol's_shift_eV": {"initial_state": -0.01, "final_state": 0.0}}, {"atom": "Si104", "place": "2.1 Å into the Si₀.₇₅Ge₀.₂₅ from interface 1", "bonds_angstrom": {"Si94": 2.347, "Si114": 2.347, "Ge99": 2.382, "Ge119": 2.389}, "iao_charge": 0.04, "Si 2p shift, eV": {"HSE06": 0.01, "r²SCAN": 0.02, "PBEsol": 0.02}, "parts_of_PBEsol's_shift_eV": {"initial_state": 0.04, "final_state": -0.02}}, {"atom": "Ge111", "place": "0.7 Å into the Si₀.₇₅Ge₀.₂₅ from interface 1", "bonds_angstrom": {"Si109": 2.383, "Si129": 2.39, "Si101": 2.392, "Si121": 2.393}, "iao_charge": -0.09, "Ge 2p shift, eV": {"HSE06": -0.02, "r²SCAN": -0.02, "PBEsol": -0.02}, "parts_of_PBEsol's_shift_eV": {"initial_state": -0.03, "final_state": 0.01}}], "with_the_defect": [{"charge": "0", "net_spin_moment_mu_B": 0, "Fermi levels at which our DFT code's HSE06 has it lowest of the charges that stayed at the defect, in eV over the valence edge of Si₀.₇₅Ge₀.₂₅ where that layer comes nearest, in a gap of 0.91 eV": [0.0, 0.5], "place": "3.4 Å into the Si₀.₇₅Ge₀.₂₅ from interface 1", "atoms_with_a_hole": [{"atom": "Ge84", "which": "2.1 Å from the defect's centre", "place": "4.5 Å into the Si₀.₇₅Ge₀.₂₅ from interface 1", "bonds_angstrom": {"Si95": 2.407, "Si74": 2.412, "Si80": 2.533}, "bond_angles_degrees": [99, 101, 107], "iao_charge": -0.1, "Ge 2p shift, eV": {"HSE06": -0.13, "r²SCAN": -0.25, "PBEsol": -0.26}, "parts_of_PBEsol's_shift_eV": {"initial_state": 0.01, "final_state": -0.27}, "change_eV": {"HSE06": -0.12, "r²SCAN": -0.24, "PBEsol": -0.25}, "parts_of_PBEsol's_change_eV": {"initial_state": 0.02, "final_state": -0.27}, "size_check_eV": 0.05}, {"atom": "Si104", "which": "2.0 Å from the defect's centre", "place": "2.4 Å into the Si₀.₇₅Ge₀.₂₅ from interface 1", "bonds_angstrom": {"Si94": 2.352, "Si114": 2.357, "Ge119": 2.534}, "bond_angles_degrees": [100, 100, 109], "iao_charge": 0.02, "Si 2p shift, eV": {"HSE06": 0.02, "r²SCAN": -0.09, "PBEsol": -0.08}, "parts_of_PBEsol's_shift_eV": {"initial_state": 0.41, "final_state": -0.49}, "change_eV": {"HSE06": 0.01, "r²SCAN": -0.1, "PBEsol": -0.1}, "parts_of_PBEsol's_change_eV": {"initial_state": 0.37, "final_state": -0.47}, "size_check_eV": 0.0}, {"atom": "Ge111", "which": "3.8 Å from the defect's centre", "place": "0.7 Å into the Si₀.₇₅Ge₀.₂₅ from interface 1", "bonds_angstrom": {"Si101": 2.38, "Si129": 2.385, "Si109": 2.398, "Si121": 2.401}, "iao_charge": -0.09, "Ge 2p shift, eV": {"HSE06": -0.15, "r²SCAN": -0.16, "PBEsol": -0.16}, "parts_of_PBEsol's_shift_eV": {"initial_state": -0.1, "final_state": -0.06}, "change_eV": {"HSE06": -0.13, "r²SCAN": -0.14, "PBEsol": -0.14}, "parts_of_PBEsol's_change_eV": {"initial_state": -0.07, "final_state": -0.07}, "size_check_eV": 0.01}], "near_atoms_angstrom": {"Si109": [1.73, 0.29, 1.0], "Si104": [-1.74, -0.28, 1.03], "Ge84": [-0.79, 1.56, -1.08], "Ge89": [0.8, -1.58, -1.08], "Ge120": [1.17, 2.22, 2.53], "Ge119": [-1.18, -2.25, 2.52], "Si80": [1.12, 2.26, -2.58], "Si79": [-1.1, -2.3, -2.6], "Si94": [-3.62, -1.15, -0.08], "Si92": [3.65, 1.15, -0.05], "Si114": [-2.46, 1.26, 2.67], "Ge111": [2.46, -1.27, 2.68], "Si95": [-1.32, 3.66, -0.02], "Si91": [1.28, -3.68, 0.0], "Si74": [-2.48, 1.18, -2.76], "Si71": [2.49, -1.21, -2.77], "Si83": [-2.97, -3.0, -1.36]}, "PBEsol's initial-state changes of the near atoms' lines, with no hole, eV": {"Si109 2p": 0.38, "Si104 2p": 0.37, "Ge84 2p": 0.02, "Ge89 2p": -0.01, "Ge120 2p": 0.06, "Ge119 2p": 0.05, "Si80 2p": 0.17, "Si79 2p": 0.17, "Si94 2p": -0.08, "Si92 2p": -0.09, "Si114 2p": -0.09, "Ge111 2p": -0.07, "Si95 2p": -0.13, "Si91 2p": -0.13, "Si74 2p": -0.12, "Si71 2p": -0.15, "Si83 2p": -0.06}}, {"charge": "−1", "net_spin_moment_mu_B": 1, "hirshfeld_spins_in_dft's_HSE06": {"Ge84": 0.22, "Ge89": 0.17}, "Fermi levels at which our DFT code's HSE06 has it lowest of the charges that stayed at the defect, in eV over the valence edge of Si₀.₇₅Ge₀.₂₅ where that layer comes nearest, in a gap of 0.91 eV": [0.5, 0.58], "place": "3.4 Å into the Si₀.₇₅Ge₀.₂₅ from interface 1", "atoms_with_a_hole": [{"atom": "Ge84", "which": "2.1 Å from the defect's centre", "place": "4.8 Å into the Si₀.₇₅Ge₀.₂₅ from interface 1", "bonds_angstrom": {"Si74": 2.408, "Si80": 2.41, "Si95": 2.46}, "bond_angles_degrees": [102, 103, 104], "iao_charge": -0.19, "Ge 2p shift, eV": {"HSE06": -0.91, "r²SCAN": -0.92}, "change_eV": {"HSE06": -0.9, "r²SCAN": -0.91}, "size_check_eV": -0.02}, {"atom": "Si104", "which": "1.9 Å from the defect's centre", "place": "2.1 Å into the Si₀.₇₅Ge₀.₂₅ from interface 1", "bonds_angstrom": {"Si114": 2.373, "Ge119": 2.423, "Si94": 2.506}, "bond_angles_degrees": [97, 99, 105], "iao_charge": 0.04, "Si 2p shift, eV": {"HSE06": -0.1, "r²SCAN": -0.18, "PBEsol": -0.14}, "parts_of_PBEsol's_shift_eV": {"initial_state": 0.26, "final_state": -0.4}, "change_eV": {"HSE06": -0.11, "r²SCAN": -0.19, "PBEsol": -0.16}, "parts_of_PBEsol's_change_eV": {"initial_state": 0.22, "final_state": -0.38}, "size_check_eV": 0.03}, {"atom": "Ge111", "which": "3.8 Å from the defect's centre", "place": "0.7 Å into the Si₀.₇₅Ge₀.₂₅ from interface 1", "bonds_angstrom": {"Si129": 2.382, "Si101": 2.395, "Si121": 2.411, "Si109": 2.418}, "iao_charge": -0.1, "Ge 2p shift, eV": {"HSE06": -0.35, "r²SCAN": -0.36, "PBEsol": -0.33}, "parts_of_PBEsol's_shift_eV": {"initial_state": -0.28, "final_state": -0.05}, "change_eV": {"HSE06": -0.33, "r²SCAN": -0.34, "PBEsol": -0.31}, "parts_of_PBEsol's_change_eV": {"initial_state": -0.25, "final_state": -0.06}, "size_check_eV": 0.0}], "near_atoms_angstrom": {"Si109": [1.31, 0.4, 1.29], "Si104": [-1.34, -0.39, 1.34], "Ge89": [0.58, -1.54, -1.32], "Ge84": [-0.56, 1.55, -1.34], "Si94": [-3.32, -1.11, -0.02], "Si92": [3.35, 1.11, 0.0], "Si95": [-1.26, 3.55, -0.08], "Si91": [1.23, -3.56, -0.06], "Ge120": [1.17, 2.35, 2.72], "Ge119": [-1.18, -2.39, 2.71], "Ge111": [2.38, -1.23, 2.71], "Si114": [-2.39, 1.23, 2.72], "Si80": [1.18, 2.38, -2.77], "Si79": [-1.14, -2.41, -2.78], "Si74": [-2.43, 1.19, -2.81], "Si71": [2.44, -1.22, -2.82], "Si83": [-2.92, -3.0, -1.38]}, "PBEsol's initial-state changes of the near atoms' lines, with no hole, eV": {"Si109 2p": 0.29, "Si104 2p": 0.22, "Ge89 2p": -0.56, "Ge84 2p": -0.51, "Si94 2p": 0.08, "Si92 2p": 0.09, "Si95 2p": -0.18, "Si91 2p": -0.19, "Ge120 2p": -0.25, "Ge119 2p": -0.25, "Ge111 2p": -0.25, "Si114 2p": -0.25, "Si80 2p": -0.32, "Si79 2p": -0.31, "Si74 2p": -0.33, "Si71 2p": -0.37, "Si83 2p": -0.2}}, {"charge": "−2", "net_spin_moment_mu_B": 0, "Fermi levels at which our DFT code's HSE06 has it lowest of the charges that stayed at the defect, in eV over the valence edge of Si₀.₇₅Ge₀.₂₅ where that layer comes nearest, in a gap of 0.91 eV": [0.58, 0.91], "place": "3.4 Å into the Si₀.₇₅Ge₀.₂₅ from interface 1", "new_bonds_angstrom": {"Ge84–Si109": 2.7, "Ge89–Si109": 2.66, "Si104–Si109": 2.62}, "broken_bonds_angstrom": {"Si92–Si109": 2.64}, "atoms_with_a_hole": [{"atom": "Ge84", "which": "2.1 Å from the defect's centre", "place": "4.6 Å into the Si₀.₇₅Ge₀.₂₅ from interface 1", "bonds_angstrom": {"Si80": 2.403, "Si95": 2.408, "Si74": 2.466, "Si109": 2.698}, "iao_charge": -0.19, "Ge 2p shift, eV": {"HSE06": -0.96, "r²SCAN": -0.94, "PBEsol": -0.83}, "parts_of_PBEsol's_shift_eV": {"initial_state": -0.73, "final_state": -0.1}, "change_eV": {"HSE06": -0.95, "r²SCAN": -0.94, "PBEsol": -0.82}, "parts_of_PBEsol's_change_eV": {"initial_state": -0.73, "final_state": -0.09}, "size_check_eV": 0.01}, {"atom": "Si104", "which": "2.1 Å from the defect's centre", "place": "2.1 Å into the Si₀.₇₅Ge₀.₂₅ from interface 1", "bonds_angstrom": {"Si114": 2.356, "Ge119": 2.399, "Si94": 2.436, "Si109": 2.624}, "iao_charge": -0.04, "Si 2p shift, eV": {"HSE06": -0.78, "r²SCAN": -0.76, "PBEsol": -0.64}, "parts_of_PBEsol's_shift_eV": {"initial_state": -0.43, "final_state": -0.21}, "change_eV": {"HSE06": -0.79, "r²SCAN": -0.77, "PBEsol": -0.65}, "parts_of_PBEsol's_change_eV": {"initial_state": -0.47, "final_state": -0.18}, "size_check_eV": 0.04}, {"atom": "Ge111", "which": "3.5 Å from the defect's centre", "place": "0.9 Å into the Si₀.₇₅Ge₀.₂₅ from interface 1", "bonds_angstrom": {"Si129": 2.402, "Si101": 2.405, "Si121": 2.466, "Si109": 2.651}, "iao_charge": -0.18, "Ge 2p shift, eV": {"HSE06": -0.91, "r²SCAN": -0.9, "PBEsol": -0.79}, "parts_of_PBEsol's_shift_eV": {"initial_state": -0.7, "final_state": -0.09}, "change_eV": {"HSE06": -0.9, "r²SCAN": -0.88, "PBEsol": -0.77}, "parts_of_PBEsol's_change_eV": {"initial_state": -0.67, "final_state": -0.1}, "size_check_eV": 0.01}], "near_atoms_angstrom": {"Si109": [0.93, 0.28, 0.68], "Si104": [-1.49, -0.45, 1.37], "Ge84": [-0.41, 1.71, -1.17], "Ge89": [0.77, -1.62, -1.17], "Ge120": [1.1, 2.18, 2.5], "Si92": [3.34, 1.09, -0.05], "Ge111": [2.23, -1.14, 2.5], "Si94": [-3.41, -1.12, 0.02], "Si79": [-1.07, -2.33, -2.65], "Si74": [-2.31, 1.2, -2.67], "Ge119": [-1.24, -2.41, 2.73], "Si114": [-2.46, 1.21, 2.73], "Si95": [-1.27, 3.66, -0.05], "Si80": [1.23, 2.44, -2.76], "Si91": [1.28, -3.68, -0.02], "Si71": [2.51, -1.21, -2.79], "Si83": [-2.92, -2.97, -1.34]}, "PBEsol's initial-state changes of the near atoms' lines, with no hole, eV": {"Si109 2p": 0.4, "Si104 2p": -0.47, "Ge84 2p": -0.73, "Ge89 2p": -0.66, "Ge120 2p": -0.62, "Si92 2p": -0.41, "Ge111 2p": -0.67, "Si94 2p": -0.23, "Si79 2p": -0.27, "Si74 2p": -0.31, "Ge119 2p": -0.52, "Si114 2p": -0.52, "Si95 2p": -0.51, "Si80 2p": -0.56, "Si91 2p": -0.51, "Si71 2p": -0.54, "Si83 2p": -0.36}}], "agreement_of_the_functionals_on_the_changes": {"margin": 0.1, "all methods": {"on_each_atom's_sign": {"agree": 8, "disagree": 0, "too_close_to_tell": 1}, "on_each_pair's_order": {"agree": 27, "disagree": 0, "too_close_to_tell": 9}}, "r²SCAN against HSE06": {"on_each_atom's_sign": {"agree": 8, "disagree": 0, "too_close_to_tell": 1}, "on_each_pair's_order": {"agree": 27, "disagree": 0, "too_close_to_tell": 9}, "mean_difference": -0.0322, "mean_absolute_difference_as_percent_of_the_mean_size": 9.2, "mean_absolute_difference_in_changes_between_atoms_as_percent_of_their_mean_size": 13.4}, "PBEsol against HSE06": {"on_each_atom's_sign": {"agree": 7, "disagree": 0, "too_close_to_tell": 1}, "on_each_pair's_order": {"agree": 21, "disagree": 0, "too_close_to_tell": 7}, "mean_difference": 0.015, "mean_absolute_difference_as_percent_of_the_mean_size": 21.6, "mean_absolute_difference_in_changes_between_atoms_as_percent_of_their_mean_size": 28.4}}, "median minutes for one hole on 32 CPUs, with each functional starting from the last one's orbitals": {"PBEsol": 5.4, "r²SCAN": 7.8, "HSE06": 30.5}, "run_times": ["single points of the ground state in VASP, in PBEsol, then r²SCAN, then HSE06, 4 runs (239 to 240 atoms): 2,679 to 6,103 s each on 32 vCPUs (AMD EPYC, Intel Xeon).", "single points with a core hole in VASP, in PBEsol, then r²SCAN, then HSE06, 15 runs (239 to 240 atoms): 1,800 to 14,049 s each on 32 vCPUs (AMD EPYC, Intel Xeon).", "single points with a core hole in VASP, in PBEsol, then r²SCAN (239 atoms): 2,812 s on 32 vCPUs (AMD EPYC)."]}